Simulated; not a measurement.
{"formula": "YScS", "space_group": "Pmmn", "property": "plasma frequency and Fermi velocity", "method": {"name": "r²SCAN", "program": "The DFT code and BoltzTraP2 26.3.1", "known_error": "In our tests on 28 metals, its plasma frequencies missed the measured ones by 13% in the median and were mostly too high, most of all in the magnets Fe and FeSn, at 1.7 and 2.6 times the measured."}, "notes": ["BoltzTraP2 interpolated the bands from 620 irreducible k-points. The sums over the Fermi surface are at 300 K, without spin–orbit coupling. The plasma frequency is Drude's, unscreened. All electrons are taken to have one mean free path λ, which isn't calculated. Correlations that make electrons heavier are left out."], "structure": {"origin_choice": 2, "cell": {"a": 3.72, "b": 5.123, "c": 7.384}, "sites": [["Y", "2a", 0.25, 0.25, 0.1195], ["Sc", "2a", 0.25, 0.25, 0.6212], ["S", "2b", 0.25, 0.75, 0.6141]], "relaxed_in": "r²SCAN", "starting_structure": "a calculated one from the Alexandria database"}, "values": {"plasma_frequency_eV": 2.76, "rms_fermi_velocity_1e5_m_per_s": 3.34, "resistivity_times_mean_free_path_1e-16_ohm_m2": 22.9, "lowest_plasma_frequency_eV": 1.93, "highest_plasma_frequency_eV": 3.31, "resistivity_times_mean_free_path_along_best_axis_1e-16_ohm_m2": 16.7, "resistivity_times_mean_free_path_along_worst_axis_1e-16_ohm_m2": 44.3}, "ground_state": {"method": "r²SCAN", "program": "dft", "energy_above_hull_meV_per_atom": 106, "magnetic_order": "none"}, "notes_on_the_results": {"notes": ["The plasma frequency is 3.31 eV along a, 2.87 along b and 1.93 along c, with a root mean square of 2.76. On their own k-mesh, these sums have 0.62 states per eV and atom at the Fermi level.", "The resistivity times λ is 16.7 × 10⁻¹⁶ Ω m² along a, 20.6 along b and 44.3 along c, with a harmonic mean of 22.9."]}, "run_times": {"this_property": ["r²SCAN single point with band energies (6 atoms, 320 k-points, bands at 105 k-points): 8 s on 4 vCPUs (AMD EPYC).", "r²SCAN single point with band energies, 4 runs (6 atoms, 320 k-points): from 5 s (bands at 260 k-points) to 11 s (bands at 620 k-points) on 16 vCPUs, summing to 33 s.", "BoltzTraP2, band interpolation and Boltzmann transport, 3 runs (6 atoms, 5 bands): from 3 s (105 irreducible k-points) to 4 s (620 irreducible k-points) on 4 vCPUs (Intel Xeon), summing to 10 s.", "Together these used 10 vCPU-minutes."]}}